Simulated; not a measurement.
{"formula": "SrIn2P2", "space_group": "R-3m", "property": "infrared spectrum", "method": {"name": "r²SCAN+rVV10, from the harmonic vibrations at Γ and the Born charges, with the response to a field in r²SCAN", "program": "dft", "known_error": "In our tests of r²SCAN on 200 measured infrared and Raman lines of 41 crystals, half of the frequencies were within 1.6% and nine in ten within 7%, soft ones worst, but no intensity was compared with a measurement."}, "notes": ["By symmetry, the optical modes are 2A1g + 2Eg, seen in Raman spectra alone; and 2A2u + 2Eu, seen in infrared spectra alone.", "Only a few kinds of bond are examined in naming a mode's motion, so it may also stretch others.", "The lines are at their harmonic, transverse frequencies. Stability away from Γ wasn't calculated. Intensities are areas, averaged over directions and for a mole of the formula as it's written. A relative one has the largest as 100, and is null where symmetry forbids the line. Brackets give the direction of the field that is absorbed. Only the main shares of the kinetic energy are given."], "caution": "The crystal's structure or ground state is in some doubt; see the notes after the results.", "structure": {"cell": {"a": 4.111, "c": 26.749}, "sites": [["Sr", "3a", 0, 0, 0], ["In", "6c", 0, 0, 0.4481], ["P", "6c", 0, 0, 0.2609]], "relaxed_in": "r²SCAN+rVV10", "starting_structure": "a calculated one from the Alexandria database"}, "values": {"infrared_active_lines": 4, "strongest_line_cm-1": 260, "its_intensity_km_per_mol": 1746, "total_intensity_km_per_mol": 2617, "highest_polar_longitudinal_frequency_cm-1": 320, "lines": [{"frequency_cm-1": 63, "symmetry": "Eg", "relative_intensity": null, "raman_active": true, "kinetic_energy": "In 89%"}, {"frequency_cm-1": 103, "symmetry": "Eu (⊥ c)", "relative_intensity": 0, "raman_active": false, "kinetic_energy": "Sr 73%, In 27%"}, {"frequency_cm-1": 154, "symmetry": "A2u (∥ c)", "relative_intensity": 6, "raman_active": false, "kinetic_energy": "Sr 75%, In 24%"}, {"frequency_cm-1": 166, "symmetry": "A1g", "relative_intensity": null, "raman_active": true, "kinetic_energy": "In 79%, P 21%"}, {"frequency_cm-1": 225, "symmetry": "A2u (∥ c)", "relative_intensity": 44, "raman_active": false, "kinetic_energy": "P 83%, In 15%"}, {"frequency_cm-1": 260, "symmetry": "Eu (⊥ c)", "relative_intensity": 100, "raman_active": false, "kinetic_energy": "P 84%", "motion": "stretches In–P"}, {"frequency_cm-1": 264, "symmetry": "Eg", "relative_intensity": null, "raman_active": true, "kinetic_energy": "P 89%", "motion": "stretches In–P"}, {"frequency_cm-1": 282, "symmetry": "A1g", "relative_intensity": null, "raman_active": true, "kinetic_energy": "P 79%, In 21%"}]}, "ground_state": {"method": "r²SCAN+rVV10", "program": "dft", "energy_above_hull_meV_per_atom": 0, "magnetic_order": "none"}, "notes_on_the_results": {"notes": ["The Born charges, as means over directions and each element's atoms, are 2.68 for Sr, 2.02 for In and −3.37 for P. A line's dipole needn't follow from the mean Born charges, since their principal values run from 2.16 to 3.74 for Sr and from 1.40 to 2.33 for In.", "The remaining notes are on the crystal's structure and ground state.", "At its size, the gap in r²SCAN+rVV10 is typically 20 to 40% too narrow, by our tests, and can be under half the real one."]}, "run_times": {"this_property": ["r²SCAN+rVV10 finite-difference Γ-point phonons with their ground state (5 atoms, 392 k-points): 51 s on 16 vCPUs (Intel Xeon).", "r²SCAN DFPT permittivity and Born charges with their ground state (5 atoms, 392 k-points, further k-points of its own for the field's response): 66 s on 16 vCPUs (Intel Xeon).", "Together these used 31 vCPU-minutes."]}}